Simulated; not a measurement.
{"formula": "Ba7Tl3O2", "space_group": "Cmmm", "property": "orbital make-up of the electronic states", "method": {"name": "r²SCAN, with Löwdin's projections of the states", "program": "our DFT code", "known_error": "In our tests on 61 crystals, our DFT code and VASP agreed within 0.05 eV on a centre and 1 point on a share nine times in ten, but another choice of orbitals often changes a share by 10 to 60% of itself, and typically moves a centre by 0.1 eV, or by 0.3 for an early metal's d and 0.7 for a metal's p."}, "notes": ["Our DFT code projects the states on free atoms' orbitals, made orthogonal by Löwdin's method, and our own script averages over energy, so counts and shares are approximate.", "A shell's centre is the mean energy of the middle 80% of its filled states, over all its element's atoms, and its marks are the means around their 10% and 90% points. Its count includes its share of the bonds, so a formally empty shell has one too.", "What a shell has below the lowest energy that is counted, as in the 2s bands of N, O and F, is left out, so its count can be short.", "Energies are from the Fermi level, and states are counted down to −12 eV, or −17 for Ba 5p and Tl 6s. A shell may have gaps between its marks, so its centre is a mean and needn't be a level. Weight in a distant band can pull a mark far out, and the centre too.", "Densities of states are of both spins, and are converged to about 5%, except beside narrow peaks and in dips. Those at the Fermi level are averaged over about 0.1 eV, so beside a steep edge they take in its tail.", "The rest of the states lies in shells that aren't named, such as most elements' outer s, or in no orbital, as between the atoms. Most metals' empty p shells aren't projected on, so their neighbours' counts and shares take in part of that weight.", "The empty d shell of Ba is projected on for the shares, and not for the counts.", "The d shell of Ba is wide enough to take in part of the neighbours' states, so its weight at the Fermi level can be too high.", "These states are calculated without spin–orbit coupling, which would split Ba 5p and Tl 6p."], "caution": "The crystal's structure or ground state is in some doubt; see the notes after the results.", "structure": {"cell": {"a": 5.451, "b": 26.511, "c": 5.533}, "sites": [["Ba", "2a", 0, 0, 0], ["Ba", "4i", 0, 0.2052, 0], ["Ba", "4i", 0, 0.401, 0], ["Ba", "4j", 0, 0.1062, 0.5], ["Tl", "2c", 0.5, 0, 0.5], ["Tl", "4j", 0, 0.2953, 0.5], ["O", "4i", 0, 0.1041, 0]], "relaxed_in": "r²SCAN", "starting_structure": "a calculated one from the Alexandria database"}, "values": {"filled_shells": {"Ba 5p": {"electrons_per_atom": 5.9, "centre_eV": -14.14, "lower_mark_eV": -14.7, "upper_mark_eV": -13.7}, "Tl 6s": {"electrons_per_atom": 1.7, "centre_eV": -5.97, "lower_mark_eV": -6.7, "upper_mark_eV": -5.3}, "Tl 6p": {"electrons_per_atom": 3.0, "centre_eV": -0.65, "lower_mark_eV": -1.5, "upper_mark_eV": -0.1}, "O 2p": {"electrons_per_atom": 5.3, "centre_eV": -3.77, "lower_mark_eV": -4.3, "upper_mark_eV": -3.2}}, "states_at_the_fermi_level_per_eV_per_atom": 0.53, "mean_states_per_eV_per_atom_in_ranges_from_the_fermi_level": {"−1.5 to 0 eV": 0.7, "−0.3 to 0 eV": 0.89, "0 to 0.3 eV": 0.27, "0 to 1.5 eV": 0.53}, "shares_at_the_fermi_level_percent": {"Tl 6p": 47, "Ba 5d": 45, "Tl 6s": 1, "the rest": 7}, "states_at_the_fermi_level_per_eV_per_atom_of_its_element": {"Ba 5d": 0.41, "Tl 6s": 0.015, "Tl 6p": 1.0, "O 2p": 0.011}}, "ground_state": {"method": "r²SCAN", "program": "our DFT code", "energy_above_hull_meV_per_atom": 11, "magnetic_order": "ferromagnetic"}, "notes_on_the_results": {"notes": ["Within 1.5 eV of the Fermi level the density of states, per eV and atom and averaged over about 0.1 eV, is highest (0.96) at −0.20 eV. It stays above half of that from −1.18 to +0.03 eV. Within 1.5 eV of the Fermi level it is lowest (0.10) at +0.30 eV.", "The remaining notes are on the crystal's structure and ground state.", "DFT often gives a metal weak moments that the real one lacks, so this one's may not be real.", "The moments vanish in a run with spin–orbit coupling, so the magnetic order that is given may exist only without it."]}, "run_times": {"this_property": ["Our DFT code, r²SCAN single point with density of states, 4 runs (12 atoms, 12×12×12 k-mesh for the density of states, spin-polarised): from 91 s (7×7×7 k-mesh) to 3.8 min (10×10×10 k-mesh) on 16 vCPUs (AMD EPYC), summing to 10 min.", "Of these, the runs added for the analysis of the shells (methods run: r²SCAN) used 97 vCPU-minutes.", "Of these, the runs added for the analysis of the Fermi level (methods run: r²SCAN) used 70 vCPU-minutes.", "A calculation may also rest on runs that weren't added for it."]}}